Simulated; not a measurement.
{"formula": "Cu3NbSe2S2", "space_group": "Cmm2", "property": "point defect", "of": {"defect": "S vacancy"}, "method": {"name": "r²SCAN supercell at one k-point, searched from several starting structures in PBEsol, corrected for its size, and set against HSE06's band edges", "program": "VASP 6.6.1, with our DFT code for the band edges and the permittivity, and pydefect 0.10.1 for the correction", "known_error": "Seven anion vacancies' levels were 0.6 eV from measured ones on average; formation energies were 0.5 eV off for Schottky and Frenkel pairs, nearly all in halides, and a like calculation of neutral oxygen vacancies was 0.8 eV off."}, "notes": ["Charges from +2 to −2 were calculated, in a supercell of 48 atoms whose images lie 9.8 Å apart. There, at one mean-value k-point, away from Γ, VASP relaxed eleven defect structures with PBEsol, and then, with r²SCAN, the best at each charge that the defect held. A relaxation stops, often at its first step in the second functional, once it is predicted to gain under 4 meV more in the first or 8 meV in the second, and that gain is counted. One that runs out of steps may have up to 50 meV left. The size correction (after Kumagai and Oba) uses a static permittivity of 6.8 to 6.9 by axis.", "The remaining notes are on the crystal's structure and ground state.", "r²SCAN puts Cu's and Ag's filled d levels too high, so such a compound's gap is typically 0.6 to 1.1 eV too narrow, and can close."], "structure": {"cell": {"a": 7.763, "b": 8.004, "c": 5.568}, "sites": [["Cu", "2a", 0, 0, 0], ["Cu", "4c", 0.25, 0.25, 0.4815], ["Nb", "2a", 0, 0, 0.4952], ["Se", "4d", 0.2585, 0, 0.7445], ["S", "4e", 0, 0.2344, 0.2519]], "relaxed_in": "r²SCAN", "starting_structure": "a calculated one from the Materials Project"}, "values": {"host_band_gap_eV": 2.32, "stable_charges": [1, 0, -1], "transition_levels": [{"charges": "+1/0", "above_valence_band_eV": 1.0, "below_conduction_band_eV": 1.32}, {"charges": "0/-1", "above_valence_band_eV": 2.04, "below_conduction_band_eV": 0.28}], "formation_energy_with_fermi_level_at_valence_band_top_eV": {"+2": 2.54, "+1": 2.26, "0": 3.26, "-1": 5.29, "-2": 7.97}, "formation_energy_with_fermi_level_in_mid_gap_eV": 3.26, "growth_for_these_energies": {"favours_the_defect": "most", "chemical_potentials_from_elements_at_0_K_eV": {"S": -0.87}, "in_equilibrium_with": ["elemental Cu", "solid Cu₃NbSe₃S from OQMD", "solid Cu₂Nb₃S₆ from our own calculations"]}, "opposite_growth": {"chemical_potentials_from_elements_at_0_K_eV": {"S": -0.21}, "in_equilibrium_with": ["elemental Se", "solid Cu₃NbSeS₃ from OQMD"], "adds_to_formation_energy_eV": 0.66}, "unpaired_electrons": {"+1": 1, "0": 0, "-1": 1}, "capture_of_a_carrier": {"charge_before": 1, "captures": "electron", "zero_phonon_line_eV": 1.32, "relaxation_energy_eV": 0.38, "mean_phonon_energy_meV": 12, "huang_rhys_factor": 31.1, "classical_barrier_to_nonradiative_capture_eV": 0.59, "emission_peak_if_radiative_eV": 0.94, "emission_width_at_300_K_eV": 0.33}}, "ground_state": {"method": "r²SCAN", "program": "our DFT code", "energy_above_hull_meV_per_atom": 0, "magnetic_order": "none"}, "notes_on_the_results": {"notes": ["Aligned by the mean electrostatic potential, HSE06's valence-band top lies 0.52 eV below r²SCAN's, and its conduction-band bottom 0.17 eV above r²SCAN's, whose gap is 1.63 eV with the supercell's settings. Unless it is said below, a deep level stays put while those edges move, so its depth changes by that edge's shift.", "At a charge of +1, with one unpaired electron and 83% of the atoms' spin on one Nb, its nearest Nb (at first 2.31 Å away) moves by under 0.05 Å on average, and its 3 nearest Cu (at first 2.33 Å away) move about 0.45 Å outwards. At a charge of 0, its nearest Nb (at first 2.31 Å away) moves about 0.15 Å outwards, and its 3 nearest Cu (at first 2.33 Å away) move about 0.05 Å inwards. At a charge of −1, with one unpaired electron and 59% of the atoms' spin on one Nb, its nearest Nb (at first 2.31 Å away) moves about 0.05 Å outwards, and its 3 nearest Cu (at first 2.33 Å away) move by up to 0.1 Å outwards and 0.4 Å inwards.", "At a charge of +1 the defect can capture an electron from the conduction-band bottom, which frees 1.32 eV. The atoms then move, by 7.8 amu^½ Å in mass-weighted distance, and give 0.38 eV to phonons, so the emission peaks at 0.94 eV. By the forces that set off that motion, the phonons' mean energy is 12 meV, and so the Huang–Rhys factor is 31. That makes the band 0.16 eV wide at half its height in the cold, and 0.33 eV at 300 K. The two states' parabolas cross 0.59 eV up, which is the classical barrier to capture without light. Any error in HSE06's gap passes into these energies. Stiff modes rule the phonons' mean energy, so the Huang–Rhys factor is a lower bound. In our tests in GaN, this method's emission peaks were 0.15 to 0.9 eV too low."]}, "run_times": {"this_property": ["Our DFT code, r²SCAN single point (8 atoms, 48 k-points): 9 s on 4 vCPUs (AMD EPYC).", "Our DFT code, HSE06 single point with band energies (8 atoms, 54 k-points, bands at 7 k-points): 76 s on 16 vCPUs (AMD EPYC).", "Our DFT code, r²SCAN single point with band energies (8 atoms, 108 k-points, bands at 4 k-points): 10 s on 4 vCPUs (AMD EPYC).", "Our DFT code, r²SCAN DFPT Γ-point phonons, permittivity and Born charges with their ground state (8 atoms, 96 k-points, further k-points of its own for the field's response): 42 s on 16 vCPUs (AMD EPYC).", "pydefect, finite-size charge corrections, 14 runs: 2 s each on 4 vCPUs, summing to 28 s.", "Its runs, timed or not, include those on the perfect crystal, and any on an element, but not those behind its hull of competing phases."]}}